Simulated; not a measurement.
{"material": "amorphous As₂₉Te₇₁", "nominal_atomic_percent": {"As": 29.0, "Te": 71.0}, "how_its_cells_were_made": "A learned potential (a NEP) cooled 6 melts of about 100 atoms (starting temperature 1200 K) at 0.7 K/ps, under 0.3 GPa, and another, PET-MAD, annealed them. VASP, in r²SCAN+rVV10 without spin, then relaxed each glass's atoms and volume at 0 K. The melts were cooled under a load, which was chosen to bring six trial glasses near their measured densities. So fast a quench leaves more disorder than a real glass has, and the composition may really crystallise or unmix.", "cell": "Number 6 of 6. One cell's values scatter about the glass's.", "atoms_in_the_cell": {"As": 30, "Te": 73}, "structure": {"method": "A learned potential's quench, last relaxed in r²SCAN+rVV10 by our DFT code.", "cubic_cell_side_angstrom": 15.194, "positions_angstrom": {"As": [[2.83, 14.52, 11.03], [5.2, 6.59, 13.33], [0.92, 0.82, 11.67], [2.14, 6.3, 11.52], [3.83, 4.5, 8.85], [11.09, 9.48, 1.12], [0.73, 12.39, 12.27], [2.42, 0.39, 4.62], [7.97, 6.37, 4.82], [11.01, 9.85, 9.5], [0.19, 1.34, 4.06], [1.36, 10.0, 10.06], [5.61, 5.98, 9.71], [3.0, 9.85, 11.98], [10.97, 13.75, 2.99], [6.09, 0.78, 11.44], [12.11, 9.53, 7.29], [11.29, 7.46, 2.59], [4.29, 7.55, 11.18], [3.64, 0.72, 2.48], [14.58, 4.66, 11.97], [8.57, 13.04, 3.25], [13.98, 1.08, 0.83], [2.06, 11.17, 13.95], [11.87, 3.99, 14.34], [5.22, 14.11, 3.24], [12.48, 3.05, 9.59], [13.83, 2.71, 13.38], [0.79, 2.2, 1.82], [8.68, 13.38, 5.75]], "Te": [[13.09, 5.07, 4.77], [4.82, 11.71, 11.86], [13.96, 11.39, 7.7], [6.27, 6.72, 2.88], [13.55, 7.8, 3.9], [3.17, 3.45, 11.53], [8.19, 2.84, 0.12], [11.27, 8.2, 13.98], [7.66, 11.08, 6.52], [12.13, 13.2, 14.08], [12.22, 0.33, 6.91], [8.47, 13.58, 11.92], [4.75, 5.08, 6.26], [8.48, 9.38, 1.64], [13.85, 10.88, 3.32], [1.6, 5.93, 8.85], [6.98, 3.68, 7.63], [7.39, 1.92, 5.52], [10.07, 11.62, 13.05], [5.39, 3.31, 0.05], [9.2, 7.95, 9.11], [2.2, 12.54, 2.0], [0.68, 14.5, 13.86], [2.32, 3.77, 14.24], [4.79, 3.02, 2.76], [6.25, 3.37, 11.84], [14.97, 4.63, 1.96], [0.74, 4.08, 5.77], [13.19, 6.32, 14.68], [11.52, 11.72, 4.63], [9.64, 8.46, 4.4], [1.8, 9.78, 2.21], [2.18, 6.11, 2.2], [11.05, 0.8, 4.47], [10.3, 0.08, 0.03], [0.16, 8.16, 11.48], [7.45, 0.13, 2.61], [13.38, 7.44, 8.23], [4.24, 0.1, 13.16], [7.76, 6.59, 12.71], [13.7, 11.07, 12.57], [9.3, 4.45, 3.67], [7.75, 14.5, 14.48], [1.41, 14.31, 8.07], [7.95, 9.06, 11.48], [0.05, 9.89, 15.02], [12.39, 1.3, 11.66], [1.87, 6.48, 14.34], [14.51, 14.75, 9.99], [11.63, 5.67, 7.07], [3.02, 11.97, 7.82], [0.14, 3.32, 9.79], [9.07, 5.29, 1.02], [4.87, 8.7, 14.88], [12.17, 5.16, 11.07], [4.35, 0.74, 9.45], [3.06, 2.32, 6.31], [4.77, 12.72, 1.01], [5.79, 10.98, 4.26], [5.51, 11.79, 9.13], [0.36, 10.67, 5.63], [9.08, 2.82, 12.03], [6.51, 14.67, 6.49], [5.8, 7.46, 7.51], [9.52, 11.93, 8.97], [9.62, 2.77, 9.31], [1.87, 6.46, 5.02], [7.17, 10.22, 14.35], [14.39, 14.47, 2.74], [12.14, 2.94, 1.62], [2.64, 8.61, 8.22], [4.75, 8.49, 4.45], [10.26, 15.09, 8.79]]}}, "density": {"method": "The volume that VASP's r²SCAN+rVV10 gave after the learned potential's quench.", "known_error": "It was about 4% under the measured density in 32 chalcogenide glasses and films.", "g_per_cm3": 5.47}, "thermal_conductivity": {"method": "Calculated by the harmonic theory of Allen and Feldman, in r²SCAN+rVV10 without spin, by our plane-wave PAW DFT code. That relaxed the cell's atoms again at its volume, to 0.003 eV/Å, and found its force constants by perturbation theory, at 300 eV and Γ. They were interpolated to 4×4×4 wavevectors. The long-ranged forces of the Born charges are left out in this cell, where the filled and empty levels at that k-point, which may be a defect's, lie within 0.5 eV, and the levels there are smeared by 0.05 eV. A mode's diffusivity sums its couplings to the others by the heat flux, and we gave that sum's delta function a Gaussian's standard deviation of 0.27 meV, which is four spacings of the lower half of the modes. The modes have Bose–Einstein statistics, and the structure is frozen at every temperature. Anharmonicity, the long free paths of sound waves, any electrons' heat and a film's interfaces are left out.", "known_error": "It usually reads low, and it failed its check on changes. For about 35 chalcogenide glasses and films at room temperature, it gave a median of about 0.75 of the measured value, and 0.6 to 1.15 for eight in ten. Most bulk selenides read about 0.7, as did Ge₂Sb₂Te₅, the best-measured film, while one laboratory's films and two Te-rich glasses mostly read high. It followed the changes among bulk Ge–Ga–Se glasses, but among like tellurides it did worse than assuming none. Other temperatures are unchecked, and many such glasses soften or crystallise below 600 K.", "cautions": ["Some of these results are doubtful; see the notes after them."], "at_300_k_w_per_m_k": 0.124, "along_x_y_and_z_at_300_k_w_per_m_k": [0.128, 0.127, 0.117], "by_temperature_w_per_m_k": {"100 K": 0.118, "150 K": 0.121, "200 K": 0.123, "250 K": 0.124, "300 K": 0.124, "400 K": 0.124, "500 K": 0.125, "600 K": 0.125}, "notes_on_the_results": {"cautions": ["In this cell, some interpolated modes away from Γ are imaginary, and are left out."]}}, "run_times": ["r²SCAN+rVV10 relaxation, perturbation theory and Allen–Feldman sums in our DFT code (103 atoms): 3,472 s on 16 vCPUs (AMD EPYC)."]}